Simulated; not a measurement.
{"formula": "CrZrSbO6", "space_group": "P4_2nm", "property": "lattice thermal conductivity", "of": {"temperature_K": 300}, "method": {"name": "the phonons' Boltzmann equation with three-phonon, four-phonon and isotope scattering but none by spins, and wave-like tunnelling between branches, on forces from r²SCAN+U", "program": "The DFT code, phono3py 4.13 and FourPhonon 1.3, with our own scripts for the force constants", "known_error": "In our test of r²SCAN near 300 K on 44 crystals that are bonded in three dimensions, it lay typically 13% above single crystals' measured values and 50% above polycrystals', and one in ten was off by a factor of 2. None of those was a metal or a magnet, or held hydrogen."}, "notes": ["The conductivity is a mean over directions, for the perfect lattice as it is at 0 K, whether or not that survives to this temperature.", "The force constants were fitted to the forces in 40 randomly displaced supercells, with Born charges found by perturbation theory with PBEsol+U, on the crystal as relaxed in that, with a U of 2.8 eV on Cr.", "The forces are those of the antiferromagnetic state that was calculated, at 0 K. Heat that the spins carry is left out, and so is their scattering of phonons. That scattering would lower the lattice's part, above all where the spins are disordered. In our test at 300 K, MnF₂, MnO and MnTe, and NiO and Fe₂O₃ with a U, came out at 0.7 to 1.4 times their measured conductivities, but Cr₂O₃ at 3.4 times.", "The strongest bonds set the cubic forces' share, which says little of a loosely held atom.", "The carriers' medians are weighted by the heat that each mode carries, and that of the free path needn't be the product of the other two. These medians follow whichever modes still carry the heat, so more scattering can raise them.", "Branches are counted from the lowest at each wavevector.", "The phonons' mesh has 405 wavevectors, and a listed mode's share of the heat is that of all its equivalent wavevectors together. The modes nearest Γ also stand for the longer waves that the mesh misses, so their shares, and those of the lowest frequencies, depend on the mesh.", "Tunnelling between branches is in the conductivity, and is left out of the shares of the heat and of the medians.", "The crystal is taken as perfectly ordered, and any mixing of its elements on one kind of site, as in a solid solution, would usually lower the conductivity, and greatly if their masses differ widely.", "The heat capacity and the diffusivity too are the vibrations' alone.", "Wavevectors q are in the reciprocal axes of the conventional cell.", "The values leave out spin–orbit coupling.", "The remaining notes are on the crystal's structure and ground state.", "In our tests on oxides, the gap in r²SCAN with a U missed measured ones by 0.5 eV on average, and was about as often too wide as too narrow.", "r²SCAN+U can choose the wrong magnetic order, or give one to a crystal that really has none."], "structure": {"cell": {"a": 4.709, "c": 9.357}, "sites": [["Cr", "2a", 0, 0, 0], ["Zr", "2a", 0, 0, 0.3304], ["Sb", "2a", 0, 0, 0.6658], ["O", "4c", 0.186, 0.186, 0.832], ["O", "4c", 0.1981, 0.1981, 0.5068], ["O", "4c", 0.2007, 0.2007, 0.1618]], "relaxed_in": "r²SCAN+U (U = 1 eV on Cr)", "starting_structure": "a calculated one from the Alexandria database"}, "values": {"conductivity_W_per_m_K": 17, "conductivity_by_axis_W_per_m_K": {"a": 16, "b": 16, "c": 18}, "isotopically_pure_conductivity_W_per_m_K": 17, "conductivity_in_100_nm_grains_W_per_m_K": 9.3, "conductivity_by_axis_within_one_100_nm_grain_W_per_m_K": {"a": 9.5, "b": 9.5, "c": 8.8}, "frequency_below_which_heat_is_carried_in_100_nm_grains_cm-1": {"50%": 113, "90%": 277}, "percent_of_heat_by_the_lowest_three_branches_in_100_nm_grains": 50, "lattice_thermal_diffusivity_mm2_per_s": 6.3, "isochoric_heat_capacity_MJ_per_m3_K": 2.64, "heat_carriers": {"median_free_path_nm": 72, "median_speed_km_per_s": 3.9, "median_lifetime_ps": 16, "percent_of_heat_capacity_that_carries_half_the_heat": 0.84}, "frequency_below_which_heat_is_carried_cm-1": {"50%": 82, "90%": 213}, "percent_of_heat_by_frequency_cm-1": {"0 to 50": 21, "50 to 100": 39, "100 to 150": 21, "150 to 200": 8, "200 to 250": 3, "250 to 300": 3, "over 300": 4}, "percent_of_heat_by_branch": {"1": 27, "2": 19, "3": 22, "4": 6, "5": 7, "6": 3, "7 to 54": 17}, "modes_that_carry_the_most_heat": [{"branch": 3, "at": "q = (1/9, 0, 1/5)", "equivalent_wavevectors": 8, "frequency_cm-1": 82, "speed_km_per_s": 7.5, "lifetime_ps": 27, "percent_of_heat": 5.8}, {"branch": 1, "at": "q = (1/9, 0, 0)", "equivalent_wavevectors": 4, "frequency_cm-1": 33, "speed_km_per_s": 4.1, "lifetime_ps": 120, "percent_of_heat": 4.9}, {"branch": 3, "at": "q = (0, 0, 1/5)", "equivalent_wavevectors": 2, "frequency_cm-1": 62, "speed_km_per_s": 8.6, "lifetime_ps": 60, "percent_of_heat": 4.4}, {"branch": 3, "at": "q = (1/9, 0, 0)", "equivalent_wavevectors": 4, "frequency_cm-1": 53, "speed_km_per_s": 6.6, "lifetime_ps": 34, "percent_of_heat": 3.5}, {"branch": 1, "at": "q = (1/9, 0, 1/5)", "equivalent_wavevectors": 8, "frequency_cm-1": 43, "speed_km_per_s": 3.9, "lifetime_ps": 58, "percent_of_heat": 3.3}, {"branch": 2, "at": "q = (1/9, 0, 1/5)", "equivalent_wavevectors": 8, "frequency_cm-1": 54, "speed_km_per_s": 5.0, "lifetime_ps": 26, "percent_of_heat": 2.4}, {"branch": 1, "at": "q = (1/9, 1/9, 1/5)", "equivalent_wavevectors": 8, "frequency_cm-1": 42, "speed_km_per_s": 3.2, "lifetime_ps": 64, "percent_of_heat": 2.3}, {"branch": 2, "at": "q = (0, 0, 1/5)", "equivalent_wavevectors": 2, "frequency_cm-1": 30, "speed_km_per_s": 4.1, "lifetime_ps": 130, "percent_of_heat": 2.2}], "heat_capacity_weighted_anharmonic_linewidth_percent_of_frequency": 1.0, "cubic_forces_at_classical_thermal_displacements_percent_of_harmonic": 13, "four_phonon_percent_of_heat_carrying_phonons_scattering": 3, "tunnelling_percent_of_conductivity": 2}, "ground_state": {"method": "r²SCAN+U", "program": "dft", "energy_above_hull_meV_per_atom": 43, "magnetic_order": "antiferromagnetic"}, "notes_on_the_results": {"notes": ["The conductivity would be 3% higher without four-phonon scattering, and unchanged in the relaxation-time approximation.", "Our own correction for the longest sound waves, which phono3py's mesh samples poorly, gives 15% of the conductivity.", "The grains' walls are taken to scatter every phonon. The conductivity in grains includes 0.39 W/(m K) of tunnelling, which was calculated again with the walls' scattering added to the modes' widths. The values by axis within one grain include tunnelling.", "By the fitted force constants, the lowest optical mode at Γ is 92 cm⁻¹, moving the atoms mostly perpendicular to c, with 59% of its kinetic energy on Zr and 34% on Sb; and the lowest mode of the waves that double the cell, at Z, is 64 cm⁻¹, moving the atoms mostly perpendicular to c, with 43% of its kinetic energy on Zr, 32% on Sb and 17% on O. A mode can be low because its atoms are heavy, so these shares needn't show which atom is held most loosely.", "A separate calculation of its harmonic spectrum, by frozen waves, found no imaginary mode at its own wavevectors."]}, "run_times": {"this_property": ["Drawing of randomly displaced supercells: 3 s on 4 vCPUs (AMD EPYC).", "r²SCAN+U single point, 44 runs (spin-polarised): from 28 s (108 atoms, 4 k-points) to 2.4 min (180 atoms, 6 k-points) on 16 vCPUs (AMD EPYC), summing to 38 min.", "PBEsol+U single point (36 atoms, 32 k-points, spin-polarised): 35 s on 4 vCPUs (AMD EPYC).", "PBEsol+U single point (36 atoms, 100 k-points, spin-polarised): 27 s on 16 vCPUs (AMD EPYC).", "PBEsol+U relaxation (36 atoms, 32 k-points, spin-polarised, 5 steps): 22 s on 16 vCPUs (AMD EPYC).", "PBEsol+U single point with band energies, 2 runs (36 atoms, 100 k-points, spin-polarised): 29 s (bands at 10 k-points) and 60 s (bands at 39 k-points) on 16 vCPUs (AMD EPYC).", "PBEsol+U DFPT permittivity and Born charges with their ground state (36 atoms, 32 k-points, further k-points of its own for the field's response, spin-polarised): 65 s on 16 vCPUs (AMD EPYC).", "phono3py and FourPhonon, phonon Boltzmann transport with three-phonon scattering and randomly sampled four-phonon processes, after a fit of force constants to given forces (18 atoms, 405 three-phonon q-points): 3.0 min on 16 vCPUs (AMD EPYC).", "Together these used 12 vCPU-hours."]}}